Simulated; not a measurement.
{"formula": "NbON", "space_group": "P2_1/c", "property": "lattice thermal conductivity", "of": {"temperature_K": 600}, "method": {"name": "the phonons' Boltzmann equation with three-phonon, four-phonon and isotope scattering, and wave-like tunnelling between branches, on forces from r²SCAN", "program": "The DFT code, phono3py 4.13 and FourPhonon 1.3, with our own scripts for the force constants", "known_error": "In our test of r²SCAN near 300 K on 44 crystals that are bonded in three dimensions, it lay typically 13% above single crystals' measured values and 50% above polycrystals', and one in ten was off by a factor of 2."}, "notes": ["The conductivity is a mean over directions, for the perfect lattice as it is at 0 K, whether or not that survives to this temperature.", "The force constants were fitted to the forces in 118 randomly displaced supercells, with Born charges found by perturbation theory with r²SCAN.", "The strongest bonds set the cubic forces' share, which says little of a loosely held atom.", "The carriers' medians are weighted by the heat that each mode carries, and that of the free path needn't be the product of the other two. These medians follow whichever modes still carry the heat, so more scattering can raise them.", "Branches are counted from the lowest at each wavevector.", "The phonons' mesh has 729 wavevectors, and a listed mode's share of the heat is that of all its equivalent wavevectors together. The modes nearest Γ also stand for the longer waves that the mesh misses, so their shares, and those of the lowest frequencies, depend on the mesh.", "Tunnelling between branches is in the conductivity, and is left out of the shares of the heat and of the medians.", "The grains' walls are taken to scatter every phonon. The values by axis within one grain have the bulk crystal's tunnelling.", "Wavevectors q are in the reciprocal axes of the conventional cell.", "The remaining notes are on the crystal's structure and ground state.", "The gap in r²SCAN is typically 20 to 30% too narrow, by our tests."], "values": {"conductivity_W_per_m_K": 9.2, "conductivity_by_axis_W_per_m_K": {"a": 8.8, "b": 9.5, "c": 9.1}, "isotopically_pure_conductivity_W_per_m_K": 9.2, "conductivity_in_100_nm_grains_W_per_m_K": 7.0, "conductivity_by_axis_within_one_100_nm_grain_W_per_m_K": {"a": 6.5, "b": 7.4, "c": 7.1}, "frequency_below_which_heat_is_carried_in_100_nm_grains_cm-1": {"50%": 132, "90%": 445}, "percent_of_heat_by_the_lowest_three_branches_in_100_nm_grains": 62, "lattice_thermal_diffusivity_mm2_per_s": 2.6, "isochoric_heat_capacity_MJ_per_m3_K": 3.5, "heat_carriers": {"median_free_path_nm": 19, "median_speed_km_per_s": 4.1, "median_lifetime_ps": 4.2, "percent_of_heat_capacity_that_carries_half_the_heat": 1.3}, "frequency_below_which_heat_is_carried_cm-1": {"50%": 109, "90%": 324}, "percent_of_heat_by_frequency_cm-1": {"0 to 100": 46, "100 to 200": 31, "200 to 300": 11, "300 to 400": 2, "400 to 500": 3, "500 to 600": 4, "over 600": 2}, "percent_of_heat_by_branch": {"1": 23, "2": 28, "3": 20, "4": 3, "5": 2, "6": 2, "7 to 36": 22}, "modes_that_carry_the_most_heat": [{"branch": 3, "at": "q = (0, 1/9, 0)", "equivalent_wavevectors": 2, "frequency_cm-1": 66, "speed_km_per_s": 8.8, "lifetime_ps": 16, "percent_of_heat": 2.3}, {"branch": 3, "at": "q = (1/9, 0, 0)", "equivalent_wavevectors": 2, "frequency_cm-1": 63, "speed_km_per_s": 8.3, "lifetime_ps": 16, "percent_of_heat": 2.2}, {"branch": 3, "at": "q = (0, 0, 1/9)", "equivalent_wavevectors": 2, "frequency_cm-1": 60, "speed_km_per_s": 8.3, "lifetime_ps": 15, "percent_of_heat": 1.9}, {"branch": 2, "at": "q = (0, 1/9, 1/9)", "equivalent_wavevectors": 4, "frequency_cm-1": 50, "speed_km_per_s": 4.8, "lifetime_ps": 24, "percent_of_heat": 1.8}, {"branch": 2, "at": "q = (1/9, 1/9, 0)", "equivalent_wavevectors": 4, "frequency_cm-1": 51, "speed_km_per_s": 4.7, "lifetime_ps": 23, "percent_of_heat": 1.7}, {"branch": 2, "at": "q = (1/9, 0, −1/9)", "equivalent_wavevectors": 2, "frequency_cm-1": 46, "speed_km_per_s": 5.4, "lifetime_ps": 31, "percent_of_heat": 1.7}, {"branch": 2, "at": "q = (0, 0, 1/9)", "equivalent_wavevectors": 2, "frequency_cm-1": 28, "speed_km_per_s": 4.8, "lifetime_ps": 39, "percent_of_heat": 1.6}, {"branch": 3, "at": "q = (1/9, 1/9, 0)", "equivalent_wavevectors": 4, "frequency_cm-1": 90, "speed_km_per_s": 8.2, "lifetime_ps": 6.5, "percent_of_heat": 1.4}], "heat_capacity_weighted_anharmonic_linewidth_percent_of_frequency": 2.4, "cubic_forces_at_classical_thermal_displacements_percent_of_harmonic": 16, "four_phonon_percent_of_heat_carrying_phonons_scattering": 5, "tunnelling_percent_of_conductivity": 8}, "structure": {"cell": {"a": 4.982, "b": 5.04, "c": 5.197, "beta": 99.72}, "sites": [["Nb", "4e", 0.2074, 0.0483, 0.2804], ["O", "4e", 0.4394, 0.1782, 0.6503], ["N", "4e", 0.0547, 0.7451, 0.5253]], "relaxed_in": "r²SCAN", "starting_structure": "a measured one from the Crystallography Open Database"}, "ground_state": {"method": "r²SCAN", "program": "dft", "energy_above_hull_meV_per_atom": 0, "magnetic_order": "none"}, "notes_on_the_results": {"notes": ["The conductivity would be 5% higher without four-phonon scattering, and unchanged in the relaxation-time approximation.", "Our own correction for the longest sound waves, which phono3py's mesh samples poorly, gives 11% of the conductivity.", "Tunnelling isn't calculated again for the mean values without four-phonon scattering, with one isotope of each element and in grains, but is held at 0.69 W/(m K).", "By the fitted force constants, the lowest optical mode at Γ is 152 cm⁻¹, with 65% of its kinetic energy on O and 29% on Nb; and the lowest mode of the waves that double the cell, at q = (0, 0, 1/2), is 110 cm⁻¹, with 85% of its kinetic energy on Nb.", "A separate calculation of its harmonic spectrum, by frozen waves, found no imaginary mode at its own wavevectors."]}, "run_times": {"this_property": ["Drawing of randomly displaced supercells: 2 s on 4 vCPUs (AMD EPYC).", "r²SCAN single point, 42 runs: from 8 s (60 atoms, 2×2×2 k-mesh) to 37 s (60 atoms, 12 k-points) on 16 vCPUs, summing to 8.2 min.", "r²SCAN single point, 80 runs: from 11 s (36 atoms, 2×2×2 k-mesh) to 26 s (48 atoms, 9 k-points) on 4 vCPUs (AMD EPYC), summing to 24 min.", "r²SCAN DFPT permittivity and Born charges with their ground state (12 atoms, 120 k-points, further k-points of its own for the field's response): 11 s on 16 vCPUs (AMD EPYC).", "phono3py and FourPhonon, phonon Boltzmann transport with three-phonon scattering and randomly sampled four-phonon processes, after a fit of force constants to given forces (12 atoms, 729 three-phonon q-points): 5.5 min on 16 vCPUs (AMD EPYC).", "Together these used 5.3 vCPU-hours."]}}